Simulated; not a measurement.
{"material": "amorphous B₀.₉Ti₀.₁O₁.₅₅ on GaN", "family": "amorphous insulators on GaN and silicon carbide", "design": {"channel": "GaN", "host": "B", "guest": "Ti", "share": 0.1, "nitrogen": 0}, "what": "one periodic stack of amorphous B₀.₉Ti₀.₁O₁.₅₅ and GaN(0001), with two interfaces", "formula": "Ga120Ti5B46H18N120O88", "method": "Quenched from the melt with the learned potential PET-MAD, and partly relaxed in r²SCAN with the channel's inner planes held. The barriers use this stack's line-up, HSE06 edges for the channel, and dielectric-dependent PBE0 edges for the vibrating glass. The channel is two mirrored halves, whose backs are capped with hydrogen and face each other across a gap.", "check_against_measurements": {"summary": "Barriers for holes were compared with 18 photoemission values from three groups, mostly of simple oxides on GaN. A change of insulator within one group's values was 0.63 eV off, against 1.03 eV for predicting no change, but among the metal oxides alone it was hardly better than predicting no change. Barriers for electrons failed the same check (1.6 eV off, no better than no change), and oxynitrides, the interface's own dipole and the other properties are unchecked.", "properties": {"barrier for holes": {"bar": "missed, with an error in a change of 0.63 eV, where 0.5 was allowed and predicting no change gives 1.03", "least_change_taken_as_resolved": "0.65 eV"}}, "failed": {"barrier for electrons": "an error in a change of 1.63 eV, against a bar of 0.50 and 1.60 for predicting no change"}}, "caveats": ["The hybrid's gaps of these glasses can miss those of real films by about 2 eV either way. Silica's is 9.9 eV against a measured 8.9 (Afanas'ev and Stesmans, 2000), and MgO's barriers on GaN are 2.3 eV for holes and 0.1 for electrons, against a measured 1.2 and 2.8 (Supardan and colleagues, 2019)."], "caution": "Some of these results are doubtful; see the notes after them.", "quench_ps": 13.8, "barriers_ev": {"electrons": 2.445, "holes": 3.074}, "r2scan_gap_at_one_k_point_ev": 1.831, "largest_force_left_ev_angstrom": 0.15, "structure_from_learned_potential": {"lattice_angstrom": [[9.567, 5.524, 0.0], [-9.567, 5.524, 0.0], [0.0, 0.0, 47.932]], "sites_fractional": [["Ga", 0.0024, 0.504, 0.5855], ["Ga", 0.1651, 0.8303, 0.5856], ["Ga", 0.003, 0.0065, 0.5857], ["Ga", 0.1648, 0.3373, 0.5838], ["Ga", 0.3292, 0.6638, 0.5847], ["Ga", 0.3286, 0.169, 0.5855], ["Ga", 0.5027, 0.5055, 0.5839], ["Ga", 0.6584, 0.8403, 0.5891], ["Ga", 0.4999, 0.0018, 0.583], ["Ga", 0.6696, 0.3348, 0.5831], ["Ga", 0.8339, 0.6702, 0.5836], ["Ga", 0.8316, 0.1735, 0.5839], ["N", 0.1669, 0.6675, 0.5706], ["N", 0.3299, 0.002, 0.5728], ["N", 0.1659, 0.1715, 0.5708], ["N", 0.3368, 0.5008, 0.5708], ["N", 0.4944, 0.8311, 0.5712], ["N", 0.5004, 0.3349, 0.5728], ["N", 0.6676, 0.6762, 0.573], ["N", 0.8309, 0.0022, 0.5741], ["N", 0.6644, 0.1696, 0.5698], ["N", 0.8336, 0.5028, 0.5712], ["N", 0.0001, 0.837, 0.5723], ["N", 0.9994, 0.3381, 0.5709], ["Ga", 0.1669, 0.6666, 0.5309], ["Ga", 0.3325, 0.9999, 0.5316], ["Ga", 0.1664, 0.1673, 0.5309], ["Ga", 0.3336, 0.5002, 0.5307], ["Ga", 0.4995, 0.8322, 0.5312], ["Ga", 0.4996, 0.3331, 0.5313], ["Ga", 0.6667, 0.669, 0.5317], ["Ga", 0.8325, 0.9994, 0.5323], ["Ga", 0.6665, 0.167, 0.5301], ["Ga", 0.8342, 0.5003, 0.5308], ["Ga", 0.0007, 0.8343, 0.5315], ["Ga", 0.0002, 0.3344, 0.5309], ["N", 0.0, 0.5, 0.5178], ["N", 0.1667, 0.8333, 0.5178], ["N", 0.0, 0.0, 0.5178], ["N", 0.1667, 0.3333, 0.5178], ["N", 0.3333, 0.6667, 0.5178], ["N", 0.3333, 0.1667, 0.5178], ["N", 0.5, 0.5, 0.5178], ["N", 0.6667, 0.8333, 0.5178], ["N", 0.5, 0.0, 0.5178], ["N", 0.6667, 0.3333, 0.5178], ["N", 0.8333, 0.6667, 0.5178], ["N", 0.8333, 0.1667, 0.5178], ["Ga", 0.0, 0.5, 0.477], ["Ga", 0.1667, 0.8333, 0.477], ["Ga", 0.0, 0.0, 0.477], ["Ga", 0.1667, 0.3333, 0.477], ["Ga", 0.3333, 0.6667, 0.477], ["Ga", 0.3333, 0.1667, 0.477], ["Ga", 0.5, 0.5, 0.477], ["Ga", 0.6667, 0.8333, 0.477], ["Ga", 0.5, 0.0, 0.477], ["Ga", 0.6667, 0.3333, 0.477], ["Ga", 0.8333, 0.6667, 0.477], ["Ga", 0.8333, 0.1667, 0.477], ["N", 0.1667, 0.6667, 0.4636], ["N", 0.3333, 1.0, 0.4636], ["N", 0.1667, 0.1667, 0.4636], ["N", 0.3333, 0.5, 0.4636], ["N", 0.5, 0.8333, 0.4636], ["N", 0.5, 0.3333, 0.4636], ["N", 0.6667, 0.6667, 0.4636], ["N", 0.8333, 1.0, 0.4636], ["N", 0.6667, 0.1667, 0.4636], ["N", 0.8333, 0.5, 0.4636], ["N", 0.0, 0.8333, 0.4636], ["N", 1.0, 0.3333, 0.4636], ["Ga", 0.1667, 0.6667, 0.4228], ["Ga", 0.3333, 1.0, 0.4228], ["Ga", 0.1667, 0.1667, 0.4228], ["Ga", 0.3333, 0.5, 0.4228], ["Ga", 0.5, 0.8333, 0.4228], ["Ga", 0.5, 0.3333, 0.4228], ["Ga", 0.6667, 0.6667, 0.4228], ["Ga", 0.8333, 1.0, 0.4228], ["Ga", 0.6667, 0.1667, 0.4228], ["Ga", 0.8333, 0.5, 0.4228], ["Ga", 0.0, 0.8333, 0.4228], ["Ga", 1.0, 0.3333, 0.4228], ["N", 0.0, 0.5, 0.4095], ["N", 0.1667, 0.8333, 0.4095], ["N", 0.0, 0.0, 0.4095], ["N", 0.1667, 0.3333, 0.4095], ["N", 0.3333, 0.6667, 0.4095], ["N", 0.3333, 0.1667, 0.4095], ["N", 0.5, 0.5, 0.4095], ["N", 0.6667, 0.8333, 0.4095], ["N", 0.5, 0.0, 0.4095], ["N", 0.6667, 0.3333, 0.4095], ["N", 0.8333, 0.6667, 0.4095], ["N", 0.8333, 0.1667, 0.4095], ["Ga", 0.0, 0.5, 0.3686], ["Ga", 0.1667, 0.8333, 0.3686], ["Ga", 0.0, 0.0, 0.3686], ["Ga", 0.1667, 0.3333, 0.3686], ["Ga", 0.3333, 0.6667, 0.3686], ["Ga", 0.3333, 0.1667, 0.3686], ["Ga", 0.5, 0.5, 0.3686], ["Ga", 0.6667, 0.8333, 0.3686], ["Ga", 0.5, 0.0, 0.3686], ["Ga", 0.6667, 0.3333, 0.3686], ["Ga", 0.8333, 0.6667, 0.3686], ["Ga", 0.8333, 0.1667, 0.3686], ["N", 0.1667, 0.6667, 0.3553], ["N", 0.3333, 1.0, 0.3553], ["N", 0.1667, 0.1667, 0.3553], ["N", 0.3333, 0.5, 0.3553], ["N", 0.5, 0.8333, 0.3553], ["N", 0.5, 0.3333, 0.3553], ["N", 0.6667, 0.6667, 0.3553], ["N", 0.8333, 1.0, 0.3553], ["N", 0.6667, 0.1667, 0.3553], ["N", 0.8333, 0.5, 0.3553], ["N", 0.0, 0.8333, 0.3553], ["N", 1.0, 0.3333, 0.3553], ["H", 0.3333, 1.0, 0.334], ["H", 0.1667, 0.1667, 0.334], ["H", 0.3333, 0.5, 0.334], ["H", 0.5, 0.8333, 0.334], ["H", 0.6667, 0.6667, 0.334], ["H", 0.6667, 0.1667, 0.334], ["H", 0.8333, 0.5, 0.334], ["H", 0.0, 0.8333, 0.334], ["H", 1.0, 0.3333, 0.334], ["Ga", 0.0063, 0.5043, 0.9982], ["Ga", 0.1628, 0.8345, 0.0015], ["Ga", 0.0004, 0.9971, 0.0019], ["Ga", 0.1712, 0.3359, 0.0025], ["Ga", 0.3296, 0.6683, 0.0005], ["Ga", 0.3329, 0.1625, 0.9994], ["Ga", 0.4946, 0.4958, 0.0], ["Ga", 0.6664, 0.8293, 0.0006], ["Ga", 0.5057, 0.9985, 0.9995], ["Ga", 0.6648, 0.3276, 0.9999], ["Ga", 0.8316, 0.6631, 0.0006], ["Ga", 0.8391, 0.1669, 0.9999], ["N", 0.1643, 0.6703, 0.0146], ["N", 0.3385, 0.9983, 0.0129], ["N", 0.1684, 0.1655, 0.0139], ["N", 0.3333, 0.5037, 0.0143], ["N", 0.5, 0.8325, 0.0133], ["N", 0.4984, 0.3296, 0.013], ["N", 0.6629, 0.6602, 0.0132], ["N", 0.8331, 0.998, 0.0137], ["N", 0.6708, 0.1633, 0.0131], ["N", 0.8333, 0.4952, 0.012], ["N", 0.9956, 0.8307, 0.015], ["N", 0.003, 0.3362, 0.0132], ["Ga", 0.166, 0.6669, 0.0544], ["Ga", 0.3344, 0.9998, 0.0539], ["Ga", 0.1673, 0.1663, 0.0545], ["Ga", 0.3339, 0.5012, 0.0546], ["Ga", 0.4997, 0.8334, 0.054], ["Ga", 0.4998, 0.3328, 0.0538], ["Ga", 0.6661, 0.6657, 0.054], ["Ga", 0.8331, 0.9999, 0.0542], ["Ga", 0.6672, 0.166, 0.054], ["Ga", 0.8339, 0.4993, 0.0534], ["Ga", 0.9994, 0.8328, 0.055], ["Ga", 0.0002, 0.3343, 0.054], ["N", 0.0, 0.5, 0.0675], ["N", 0.1667, 0.8333, 0.0675], ["N", 0.0, 0.0, 0.0675], ["N", 0.1667, 0.3333, 0.0675], ["N", 0.3333, 0.6667, 0.0675], ["N", 0.3333, 0.1667, 0.0675], ["N", 0.5, 0.5, 0.0675], ["N", 0.6667, 0.8333, 0.0675], ["N", 0.5, 0.0, 0.0675], ["N", 0.6667, 0.3333, 0.0675], ["N", 0.8333, 0.6667, 0.0675], ["N", 0.8333, 0.1667, 0.0675], ["Ga", 0.0, 0.5, 0.1084], ["Ga", 0.1667, 0.8333, 0.1084], ["Ga", 0.0, 0.0, 0.1084], ["Ga", 0.1667, 0.3333, 0.1084], ["Ga", 0.3333, 0.6667, 0.1084], ["Ga", 0.3333, 0.1667, 0.1084], ["Ga", 0.5, 0.5, 0.1084], ["Ga", 0.6667, 0.8333, 0.1084], ["Ga", 0.5, 0.0, 0.1084], ["Ga", 0.6667, 0.3333, 0.1084], ["Ga", 0.8333, 0.6667, 0.1084], ["Ga", 0.8333, 0.1667, 0.1084], ["N", 0.1667, 0.6667, 0.1217], ["N", 0.3333, 1.0, 0.1217], ["N", 0.1667, 0.1667, 0.1217], ["N", 0.3333, 0.5, 0.1217], ["N", 0.5, 0.8333, 0.1217], ["N", 0.5, 0.3333, 0.1217], ["N", 0.6667, 0.6667, 0.1217], ["N", 0.8333, 1.0, 0.1217], ["N", 0.6667, 0.1667, 0.1217], ["N", 0.8333, 0.5, 0.1217], ["N", 0.0, 0.8333, 0.1217], ["N", 1.0, 0.3333, 0.1217], ["Ga", 0.1667, 0.6667, 0.1626], ["Ga", 0.3333, 1.0, 0.1626], ["Ga", 0.1667, 0.1667, 0.1626], ["Ga", 0.3333, 0.5, 0.1626], ["Ga", 0.5, 0.8333, 0.1626], ["Ga", 0.5, 0.3333, 0.1626], ["Ga", 0.6667, 0.6667, 0.1626], ["Ga", 0.8333, 1.0, 0.1626], ["Ga", 0.6667, 0.1667, 0.1626], ["Ga", 0.8333, 0.5, 0.1626], ["Ga", 0.0, 0.8333, 0.1626], ["Ga", 1.0, 0.3333, 0.1626], ["N", 0.0, 0.5, 0.1759], ["N", 0.1667, 0.8333, 0.1759], ["N", 0.0, 0.0, 0.1759], ["N", 0.1667, 0.3333, 0.1759], ["N", 0.3333, 0.6667, 0.1759], ["N", 0.3333, 0.1667, 0.1759], ["N", 0.5, 0.5, 0.1759], ["N", 0.6667, 0.8333, 0.1759], ["N", 0.5, 0.0, 0.1759], ["N", 0.6667, 0.3333, 0.1759], ["N", 0.8333, 0.6667, 0.1759], ["N", 0.8333, 0.1667, 0.1759], ["Ga", 0.0, 0.5, 0.2167], ["Ga", 0.1667, 0.8333, 0.2167], ["Ga", 0.0, 0.0, 0.2167], ["Ga", 0.1667, 0.3333, 0.2167], ["Ga", 0.3333, 0.6667, 0.2167], ["Ga", 0.3333, 0.1667, 0.2167], ["Ga", 0.5, 0.5, 0.2167], ["Ga", 0.6667, 0.8333, 0.2167], ["Ga", 0.5, 0.0, 0.2167], ["Ga", 0.6667, 0.3333, 0.2167], ["Ga", 0.8333, 0.6667, 0.2167], ["Ga", 0.8333, 0.1667, 0.2167], ["N", 0.1667, 0.6667, 0.2301], ["N", 0.3333, 1.0, 0.2301], ["N", 0.1667, 0.1667, 0.2301], ["N", 0.3333, 0.5, 0.2301], ["N", 0.5, 0.8333, 0.2301], ["N", 0.5, 0.3333, 0.2301], ["N", 0.6667, 0.6667, 0.2301], ["N", 0.8333, 1.0, 0.2301], ["N", 0.6667, 0.1667, 0.2301], ["N", 0.8333, 0.5, 0.2301], ["N", 0.0, 0.8333, 0.2301], ["N", 1.0, 0.3333, 0.2301], ["H", 0.3333, 1.0, 0.2514], ["H", 0.1667, 0.1667, 0.2514], ["H", 0.3333, 0.5, 0.2514], ["H", 0.5, 0.8333, 0.2514], ["H", 0.6667, 0.6667, 0.2514], ["H", 0.6667, 0.1667, 0.2514], ["H", 0.8333, 0.5, 0.2514], ["H", 0.0, 0.8333, 0.2514], ["H", 1.0, 0.3333, 0.2514], ["B", 0.2722, 0.4918, 0.6315], ["O", 0.69, 0.3403, 0.6244], ["O", 0.6579, 0.9514, 0.9238], ["O", 0.6488, 0.4263, 0.7408], ["O", 0.0185, 0.2535, 0.8235], ["O", 0.5995, 0.1718, 0.9185], ["O", 0.0636, 0.8739, 0.8098], ["O", 0.3042, 0.6843, 0.9637], ["B", 0.1006, 0.2602, 0.8452], ["O", 0.2776, 0.9654, 0.9246], ["B", 0.7872, 0.5185, 0.744], ["Ti", 0.0229, 0.1667, 0.9466], ["O", 0.0377, 0.8478, 0.6865], ["B", 0.1772, 0.6404, 0.9511], ["O", 0.7929, 0.2169, 0.7541], ["B", 0.3554, 0.4733, 0.7191], ["O", 0.8053, 0.8563, 0.9271], ["O", 0.8047, 0.6556, 0.6786], ["O", 0.4814, 0.4828, 0.7257], ["O", 0.4207, 0.8688, 0.9181], ["O", 0.6139, 0.8445, 0.6264], ["O", 0.0209, 0.8243, 0.8579], ["B", 0.8546, 0.8784, 0.7681], ["B", 0.9316, 0.3077, 0.759], ["O", 0.8538, 0.5479, 0.7693], ["B", 0.6478, 0.0209, 0.8291], ["O", 0.3654, 0.1795, 0.706], ["Ti", 0.3633, 0.1891, 0.6686], ["O", 0.9514, 0.9102, 0.7478], ["O", 0.8709, 0.9743, 0.7879], ["B", 0.5401, 0.9505, 0.9317], ["O", 0.359, 0.5919, 0.7106], ["B", 0.1644, 0.11, 0.6356], ["O", 0.1916, 0.3232, 0.9629], ["O", 0.0521, 0.5388, 0.9613], ["O", 0.0365, 0.1447, 0.9101], ["Ti", 0.9382, 0.8174, 0.9391], ["O", 0.5381, 0.5056, 0.6237], ["O", 0.1409, 0.8762, 0.9645], ["O", 0.3486, 0.4781, 0.6541], ["B", 0.2459, 0.9933, 0.9509], ["O", 0.7804, 0.2939, 0.7101], ["O", 0.0046, 0.0075, 0.9624], ["O", 0.2037, 0.4196, 0.795], ["O", 0.0037, 0.5387, 0.6227], ["O", 0.0414, 0.031, 0.623], ["O", 0.8469, 0.6827, 0.9627], ["O", 0.5429, 0.0331, 0.9573], ["O", 0.2598, 0.8623, 0.6817], ["O", 0.5944, 0.0755, 0.7264], ["B", 0.7165, 0.8621, 0.6942], ["B", 0.758, 0.3102, 0.6835], ["O", 0.1731, 0.3674, 0.6212], ["O", 0.8286, 0.2244, 0.6197], ["O", 0.4749, 0.8323, 0.718], ["B", 0.5412, 0.4476, 0.8016], ["O", 0.4242, 0.6582, 0.8296], ["O", 0.4613, 0.874, 0.6592], ["B", 0.5018, 0.7818, 0.8164], ["O", 0.1807, 0.7138, 0.927], ["B", 0.0646, 0.3431, 0.8013], ["B", 0.4762, 0.7189, 0.7068], ["B", 0.5393, 0.2129, 0.8982], ["O", 0.3158, 0.3539, 0.9218], ["O", 0.6404, 0.2872, 0.9627], ["B", 0.8186, 0.5076, 0.8458], ["B", 0.144, 0.8179, 0.8063], ["B", 0.9822, 0.8552, 0.8334], ["O", 0.036, 0.3573, 0.7391], ["O", 0.4109, 0.2707, 0.751], ["O", 0.3124, 0.621, 0.6219], ["O", 0.8661, 0.5869, 0.8693], ["B", 0.4538, 0.4584, 0.6478], ["B", 0.8214, 0.5598, 0.6939], ["B", 0.3812, 0.9328, 0.6663], ["B", 0.0733, 0.6656, 0.635], ["O", 0.9622, 0.3448, 0.786], ["O", 0.0551, 0.6664, 0.6639], ["B", 0.7227, 0.1927, 0.7299], ["O", 0.8636, 0.5646, 0.8191], ["O", 0.5962, 0.734, 0.6942], ["B", 0.8999, 0.8016, 0.6832], ["B", 0.1142, 0.156, 0.887], ["O", 0.885, 0.1793, 0.9621], ["B", 0.3498, 0.2738, 0.9054], ["O", 0.7139, 0.9757, 0.7049], ["O", 0.1933, 0.0635, 0.7414], ["O", 0.6642, 0.1502, 0.8327], ["O", 0.7708, 0.4408, 0.6773], ["O", 0.4236, 0.0702, 0.6606], ["Ti", 0.3405, 0.4732, 0.8213], ["B", 0.0615, 0.0421, 0.7416], ["B", 0.7487, 0.2556, 0.6345], ["O", 0.4785, 0.2883, 0.9063], ["B", 0.6431, 0.2307, 0.851], ["O", 0.1512, 0.7948, 0.623], ["O", 0.5795, 0.7908, 0.7926], ["O", 0.4467, 0.4579, 0.9633], ["B", 0.5416, 0.9097, 0.6345], ["O", 0.2478, 0.1795, 0.888], ["O", 0.22, 0.7689, 0.8027], ["O", 0.5299, 0.5577, 0.7889], ["O", 0.0527, 0.1458, 0.8618], ["O", 0.7384, 0.7433, 0.7684], ["O", 0.8675, 0.5788, 0.7204], ["B", 0.3193, 0.171, 0.7326], ["B", 0.7028, 0.8741, 0.9387], ["B", 0.7892, 0.511, 0.7948], ["O", 0.6477, 0.4248, 0.7968], ["O", 0.9625, 0.7572, 0.9052], ["O", 0.4369, 0.3743, 0.8197], ["O", 0.5057, 0.3926, 0.6647], ["O", 0.8102, 0.6381, 0.6224], ["O", 0.6433, 0.8215, 0.9636], ["B", 0.9483, 0.7231, 0.8778], ["O", 0.7648, 0.0096, 0.8281], ["B", 0.5963, 0.1753, 0.947], ["O", 0.8445, 0.8847, 0.6858], ["B", 0.592, 0.9598, 0.7162], ["Ti", 0.6978, 0.5015, 0.6427], ["B", 0.8328, 0.9524, 0.8156], ["B", 0.1022, 0.2859, 0.7319], ["B", 0.1206, 0.7941, 0.6771], ["O", 0.3002, 0.1761, 0.6236], ["O", 0.0292, 0.1446, 0.7369], ["O", 0.7307, 0.2216, 0.6626], ["B", 0.5126, 0.3927, 0.7389], ["B", 0.2884, 0.8454, 0.9227], ["O", 0.2344, 0.3475, 0.7214], ["O", 0.5449, 0.1735, 0.8716], ["O", 0.542, 0.0147, 0.6194], ["O", 0.1781, 0.1263, 0.6642], ["B", 0.328, 0.3833, 0.9496], ["O", 0.7242, 0.372, 0.8494], ["O", 0.2251, 0.3803, 0.8502], ["O", 0.5193, 0.904, 0.827], ["O", 0.8686, 0.8718, 0.8319], ["B", 0.617, 0.6986, 0.7831], ["O", 0.3142, 0.1241, 0.9615]]}, "structure_after_r2scan": {"lattice_angstrom": [[9.567, 5.524, 0.0], [-9.567, 5.524, 0.0], [0.0, 0.0, 47.932]], "sites_fractional": [["Ga", 0.0026, 0.5016, 0.585], ["Ga", 0.1651, 0.8265, 0.5862], ["Ga", 0.0048, 0.0036, 0.5861], ["Ga", 0.1662, 0.3353, 0.584], ["Ga", 0.3303, 0.6608, 0.585], ["Ga", 0.3296, 0.1656, 0.5859], ["Ga", 0.5036, 0.5021, 0.5845], ["Ga", 0.6604, 0.8379, 0.5886], ["Ga", 0.4992, 0.997, 0.5836], ["Ga", 0.6701, 0.3311, 0.5835], ["Ga", 0.8337, 0.6667, 0.584], ["Ga", 0.8328, 0.1702, 0.584], ["N", 0.1682, 0.6652, 0.5708], ["N", 0.3299, 0.9984, 0.5731], ["N", 0.1676, 0.1694, 0.5711], ["N", 0.3383, 0.4986, 0.5709], ["N", 0.4955, 0.8281, 0.5713], ["N", 0.5014, 0.3321, 0.5731], ["N", 0.6678, 0.6728, 0.5733], ["N", 0.8333, 0.0002, 0.574], ["N", 0.6642, 0.1656, 0.5703], ["N", 0.833, 0.4995, 0.5713], ["N", 0.0004, 0.8335, 0.5727], ["N", 0.0001, 0.3352, 0.5711], ["Ga", 0.1673, 0.6667, 0.531], ["Ga", 0.3324, 0.9994, 0.5318], ["Ga", 0.1667, 0.1672, 0.5311], ["Ga", 0.334, 0.5002, 0.5309], ["Ga", 0.4994, 0.8319, 0.5313], ["Ga", 0.4997, 0.3328, 0.5315], ["Ga", 0.6667, 0.6686, 0.5318], ["Ga", 0.833, 0.9993, 0.5323], ["Ga", 0.6664, 0.1665, 0.5303], ["Ga", 0.8339, 0.5, 0.5309], ["Ga", 0.0007, 0.8338, 0.5316], ["Ga", 0.0003, 0.3341, 0.5309], ["N", 0.0, 0.5, 0.5178], ["N", 0.1667, 0.8333, 0.5178], ["N", 0.0, 0.0, 0.5178], ["N", 0.1667, 0.3333, 0.5178], ["N", 0.3333, 0.6667, 0.5178], ["N", 0.3333, 0.1667, 0.5178], ["N", 0.5, 0.5, 0.5178], ["N", 0.6667, 0.8333, 0.5178], ["N", 0.5, 0.0, 0.5178], ["N", 0.6667, 0.3333, 0.5178], ["N", 0.8333, 0.6667, 0.5178], ["N", 0.8333, 0.1667, 0.5178], ["Ga", 0.0, 0.5, 0.477], ["Ga", 0.1667, 0.8333, 0.477], ["Ga", 0.0, 0.0, 0.477], ["Ga", 0.1667, 0.3333, 0.477], ["Ga", 0.3333, 0.6667, 0.477], ["Ga", 0.3333, 0.1667, 0.477], ["Ga", 0.5, 0.5, 0.477], ["Ga", 0.6667, 0.8333, 0.477], ["Ga", 0.5, 0.0, 0.477], ["Ga", 0.6667, 0.3333, 0.477], ["Ga", 0.8333, 0.6667, 0.477], ["Ga", 0.8333, 0.1667, 0.477], ["N", 0.1667, 0.6667, 0.4636], ["N", 0.3333, 1.0, 0.4636], ["N", 0.1667, 0.1667, 0.4636], ["N", 0.3333, 0.5, 0.4636], ["N", 0.5, 0.8333, 0.4636], ["N", 0.5, 0.3333, 0.4636], ["N", 0.6667, 0.6667, 0.4636], ["N", 0.8333, 1.0, 0.4636], ["N", 0.6667, 0.1667, 0.4636], ["N", 0.8333, 0.5, 0.4636], ["N", 0.0, 0.8333, 0.4636], ["N", 1.0, 0.3333, 0.4636], ["Ga", 0.1667, 0.6667, 0.4228], ["Ga", 0.3333, 1.0, 0.4228], ["Ga", 0.1667, 0.1667, 0.4228], ["Ga", 0.3333, 0.5, 0.4228], ["Ga", 0.5, 0.8333, 0.4228], ["Ga", 0.5, 0.3333, 0.4228], ["Ga", 0.6667, 0.6667, 0.4228], ["Ga", 0.8333, 1.0, 0.4228], ["Ga", 0.6667, 0.1667, 0.4228], ["Ga", 0.8333, 0.5, 0.4228], ["Ga", 0.0, 0.8333, 0.4228], ["Ga", 1.0, 0.3333, 0.4228], ["N", 0.0, 0.5, 0.4095], ["N", 0.1667, 0.8333, 0.4095], ["N", 0.0, 0.0, 0.4095], ["N", 0.1667, 0.3333, 0.4095], ["N", 0.3333, 0.6667, 0.4095], ["N", 0.3333, 0.1667, 0.4095], ["N", 0.5, 0.5, 0.4095], ["N", 0.6667, 0.8333, 0.4095], ["N", 0.5, 0.0, 0.4095], ["N", 0.6667, 0.3333, 0.4095], ["N", 0.8333, 0.6667, 0.4095], ["N", 0.8333, 0.1667, 0.4095], ["Ga", 0.0, 0.5, 0.3686], ["Ga", 0.1667, 0.8333, 0.3686], ["Ga", 0.0, 0.0, 0.3686], ["Ga", 0.1667, 0.3333, 0.3686], ["Ga", 0.3333, 0.6667, 0.3686], ["Ga", 0.3333, 0.1667, 0.3686], ["Ga", 0.5, 0.5, 0.3686], ["Ga", 0.6667, 0.8333, 0.3686], ["Ga", 0.5, 0.0, 0.3686], ["Ga", 0.6667, 0.3333, 0.3686], ["Ga", 0.8333, 0.6667, 0.3686], ["Ga", 0.8333, 0.1667, 0.3686], ["N", 0.1667, 0.6667, 0.3553], ["N", 0.3333, 1.0, 0.3553], ["N", 0.1667, 0.1667, 0.3553], ["N", 0.3333, 0.5, 0.3553], ["N", 0.5, 0.8333, 0.3553], ["N", 0.5, 0.3333, 0.3553], ["N", 0.6667, 0.6667, 0.3553], ["N", 0.8333, 1.0, 0.3553], ["N", 0.6667, 0.1667, 0.3553], ["N", 0.8333, 0.5, 0.3553], ["N", 0.0, 0.8333, 0.3553], ["N", 1.0, 0.3333, 0.3553], ["H", 0.3333, 1.0, 0.334], ["H", 0.1667, 0.1667, 0.334], ["H", 0.3333, 0.5, 0.334], ["H", 0.5, 0.8333, 0.334], ["H", 0.6667, 0.6667, 0.334], ["H", 0.6667, 0.1667, 0.334], ["H", 0.8333, 0.5, 0.334], ["H", 0.0, 0.8333, 0.334], ["H", 1.0, 0.3333, 0.334], ["Ga", 0.0056, 0.5041, 0.9982], ["Ga", 0.1629, 0.836, 0.0016], ["Ga", 0.0004, 0.9986, 0.0024], ["Ga", 0.1712, 0.3369, 0.0027], ["Ga", 0.329, 0.6677, 0.0005], ["Ga", 0.3328, 0.1634, 0.9992], ["Ga", 0.4943, 0.4961, 0.9998], ["Ga", 0.6654, 0.8294, 0.0005], ["Ga", 0.5054, 0.0, 0.9997], ["Ga", 0.6644, 0.3284, 0.9998], ["Ga", 0.8319, 0.664, 0.0001], ["Ga", 0.8387, 0.1676, 0.0003], ["N", 0.1641, 0.6711, 0.0144], ["N", 0.3384, 0.9995, 0.013], ["N", 0.1687, 0.1666, 0.014], ["N", 0.3337, 0.5042, 0.0144], ["N", 0.4993, 0.8331, 0.0131], ["N", 0.4983, 0.3303, 0.013], ["N", 0.6632, 0.6608, 0.013], ["N", 0.8324, 0.998, 0.0137], ["N", 0.6705, 0.1643, 0.0132], ["N", 0.8332, 0.496, 0.0118], ["N", 0.9956, 0.8316, 0.015], ["N", 0.0031, 0.3367, 0.0134], ["Ga", 0.166, 0.667, 0.0544], ["Ga", 0.3345, 0.0, 0.054], ["Ga", 0.1675, 0.1666, 0.0546], ["Ga", 0.3339, 0.5012, 0.0547], ["Ga", 0.4996, 0.8335, 0.0539], ["Ga", 0.4996, 0.3329, 0.0537], ["Ga", 0.6661, 0.6656, 0.0538], ["Ga", 0.8328, 0.9998, 0.0543], ["Ga", 0.6672, 0.1662, 0.054], ["Ga", 0.8339, 0.4995, 0.0533], ["Ga", 0.9992, 0.8327, 0.055], ["Ga", 0.0002, 0.3345, 0.0541], ["N", 0.0, 0.5, 0.0675], ["N", 0.1667, 0.8333, 0.0675], ["N", 0.0, 0.0, 0.0675], ["N", 0.1667, 0.3333, 0.0675], ["N", 0.3333, 0.6667, 0.0675], ["N", 0.3333, 0.1667, 0.0675], ["N", 0.5, 0.5, 0.0675], ["N", 0.6667, 0.8333, 0.0675], ["N", 0.5, 0.0, 0.0675], ["N", 0.6667, 0.3333, 0.0675], ["N", 0.8333, 0.6667, 0.0675], ["N", 0.8333, 0.1667, 0.0675], ["Ga", 0.0, 0.5, 0.1084], ["Ga", 0.1667, 0.8333, 0.1084], ["Ga", 0.0, 0.0, 0.1084], ["Ga", 0.1667, 0.3333, 0.1084], ["Ga", 0.3333, 0.6667, 0.1084], ["Ga", 0.3333, 0.1667, 0.1084], ["Ga", 0.5, 0.5, 0.1084], ["Ga", 0.6667, 0.8333, 0.1084], ["Ga", 0.5, 0.0, 0.1084], ["Ga", 0.6667, 0.3333, 0.1084], ["Ga", 0.8333, 0.6667, 0.1084], ["Ga", 0.8333, 0.1667, 0.1084], ["N", 0.1667, 0.6667, 0.1217], ["N", 0.3333, 1.0, 0.1217], ["N", 0.1667, 0.1667, 0.1217], ["N", 0.3333, 0.5, 0.1217], ["N", 0.5, 0.8333, 0.1217], ["N", 0.5, 0.3333, 0.1217], ["N", 0.6667, 0.6667, 0.1217], ["N", 0.8333, 1.0, 0.1217], ["N", 0.6667, 0.1667, 0.1217], ["N", 0.8333, 0.5, 0.1217], ["N", 0.0, 0.8333, 0.1217], ["N", 1.0, 0.3333, 0.1217], ["Ga", 0.1667, 0.6667, 0.1626], ["Ga", 0.3333, 1.0, 0.1626], ["Ga", 0.1667, 0.1667, 0.1626], ["Ga", 0.3333, 0.5, 0.1626], ["Ga", 0.5, 0.8333, 0.1626], ["Ga", 0.5, 0.3333, 0.1626], ["Ga", 0.6667, 0.6667, 0.1626], ["Ga", 0.8333, 1.0, 0.1626], ["Ga", 0.6667, 0.1667, 0.1626], ["Ga", 0.8333, 0.5, 0.1626], ["Ga", 0.0, 0.8333, 0.1626], ["Ga", 1.0, 0.3333, 0.1626], ["N", 0.0, 0.5, 0.1759], ["N", 0.1667, 0.8333, 0.1759], ["N", 0.0, 0.0, 0.1759], ["N", 0.1667, 0.3333, 0.1759], ["N", 0.3333, 0.6667, 0.1759], ["N", 0.3333, 0.1667, 0.1759], ["N", 0.5, 0.5, 0.1759], ["N", 0.6667, 0.8333, 0.1759], ["N", 0.5, 0.0, 0.1759], ["N", 0.6667, 0.3333, 0.1759], ["N", 0.8333, 0.6667, 0.1759], ["N", 0.8333, 0.1667, 0.1759], ["Ga", 0.0, 0.5, 0.2167], ["Ga", 0.1667, 0.8333, 0.2167], ["Ga", 0.0, 0.0, 0.2167], ["Ga", 0.1667, 0.3333, 0.2167], ["Ga", 0.3333, 0.6667, 0.2167], ["Ga", 0.3333, 0.1667, 0.2167], ["Ga", 0.5, 0.5, 0.2167], ["Ga", 0.6667, 0.8333, 0.2167], ["Ga", 0.5, 0.0, 0.2167], ["Ga", 0.6667, 0.3333, 0.2167], ["Ga", 0.8333, 0.6667, 0.2167], ["Ga", 0.8333, 0.1667, 0.2167], ["N", 0.1667, 0.6667, 0.2301], ["N", 0.3333, 1.0, 0.2301], ["N", 0.1667, 0.1667, 0.2301], ["N", 0.3333, 0.5, 0.2301], ["N", 0.5, 0.8333, 0.2301], ["N", 0.5, 0.3333, 0.2301], ["N", 0.6667, 0.6667, 0.2301], ["N", 0.8333, 1.0, 0.2301], ["N", 0.6667, 0.1667, 0.2301], ["N", 0.8333, 0.5, 0.2301], ["N", 0.0, 0.8333, 0.2301], ["N", 1.0, 0.3333, 0.2301], ["H", 0.3333, 1.0, 0.2514], ["H", 0.1667, 0.1667, 0.2514], ["H", 0.3333, 0.5, 0.2514], ["H", 0.5, 0.8333, 0.2514], ["H", 0.6667, 0.6667, 0.2514], ["H", 0.6667, 0.1667, 0.2514], ["H", 0.8333, 0.5, 0.2514], ["H", 0.0, 0.8333, 0.2514], ["H", 1.0, 0.3333, 0.2514], ["B", 0.2766, 0.489, 0.632], ["O", 0.6928, 0.3333, 0.6252], ["O", 0.6631, 0.9597, 0.9254], ["O", 0.6656, 0.3922, 0.7462], ["O", 0.0371, 0.3901, 0.8328], ["O", 0.5864, 0.175, 0.9184], ["O", 0.1161, 0.9565, 0.8127], ["O", 0.3003, 0.6715, 0.9635], ["B", 0.1168, 0.3825, 0.8538], ["O", 0.2873, 0.9645, 0.9254], ["B", 0.7902, 0.5148, 0.7471], ["Ti", 0.0207, 0.1688, 0.9469], ["O", 0.0553, 0.8335, 0.6878], ["B", 0.1745, 0.634, 0.9511], ["O", 0.8441, 0.2549, 0.7567], ["B", 0.3954, 0.4769, 0.7275], ["O", 0.8092, 0.8627, 0.9275], ["O", 0.8178, 0.6507, 0.6791], ["O", 0.5152, 0.4769, 0.7356], ["O", 0.4234, 0.8608, 0.9199], ["O", 0.6239, 0.8456, 0.6261], ["O", 0.0553, 0.8726, 0.8587], ["B", 0.8658, 0.9141, 0.7704], ["B", 0.9777, 0.3558, 0.7629], ["O", 0.8507, 0.5783, 0.7717], ["B", 0.7118, 0.1174, 0.8307], ["O", 0.3679, 0.1737, 0.7081], ["Ti", 0.3655, 0.1778, 0.6707], ["O", 0.9513, 0.9259, 0.749], ["O", 0.9056, 0.0187, 0.7894], ["B", 0.5412, 0.9502, 0.9332], ["O", 0.4039, 0.5979, 0.7194], ["B", 0.1693, 0.1005, 0.6362], ["O", 0.1887, 0.3239, 0.9631], ["O", 0.0477, 0.5344, 0.9611], ["O", 0.0298, 0.1447, 0.9103], ["Ti", 0.9449, 0.8301, 0.9403], ["O", 0.5384, 0.4958, 0.6245], ["O", 0.1434, 0.8791, 0.9645], ["O", 0.3521, 0.4747, 0.6548], ["B", 0.2508, 0.9941, 0.9509], ["O", 0.8168, 0.2952, 0.7102], ["O", 0.0066, 0.0116, 0.963], ["O", 0.2312, 0.526, 0.8031], ["O", 0.0045, 0.5274, 0.6224], ["O", 0.0468, 0.0245, 0.6232], ["O", 0.8527, 0.6871, 0.9624], ["O", 0.541, 0.0354, 0.9574], ["O", 0.272, 0.836, 0.6834], ["O", 0.6449, 0.0857, 0.7326], ["B", 0.7495, 0.8669, 0.697], ["B", 0.7717, 0.3059, 0.685], ["O", 0.1804, 0.3642, 0.6213], ["O", 0.8219, 0.2078, 0.6204], ["O", 0.5199, 0.8411, 0.7251], ["B", 0.5419, 0.5212, 0.8068], ["O", 0.4605, 0.7589, 0.8364], ["O", 0.4841, 0.8742, 0.6619], ["B", 0.5426, 0.8768, 0.8217], ["O", 0.1803, 0.7109, 0.9274], ["B", 0.0902, 0.451, 0.8075], ["B", 0.5181, 0.7252, 0.7142], ["B", 0.5361, 0.2241, 0.8976], ["O", 0.3096, 0.3633, 0.9215], ["O", 0.6384, 0.2893, 0.9626], ["B", 0.8163, 0.5645, 0.8475], ["B", 0.2061, 0.9129, 0.8085], ["B", 0.0313, 0.9301, 0.8361], ["O", 0.0926, 0.3881, 0.7467], ["O", 0.4236, 0.2454, 0.7544], ["O", 0.3163, 0.6185, 0.6224], ["O", 0.877, 0.6428, 0.8706], ["B", 0.454, 0.4498, 0.6485], ["B", 0.8201, 0.5509, 0.6958], ["B", 0.3938, 0.9208, 0.6692], ["B", 0.075, 0.6532, 0.6352], ["O", 0.9935, 0.4238, 0.7872], ["O", 0.0642, 0.65, 0.6643], ["B", 0.7689, 0.2097, 0.733], ["O", 0.8567, 0.6173, 0.8207], ["O", 0.632, 0.7373, 0.6999], ["B", 0.9193, 0.7947, 0.6842], ["B", 0.1096, 0.2097, 0.8874], ["O", 0.8825, 0.1793, 0.9625], ["B", 0.3391, 0.287, 0.9027], ["O", 0.749, 0.9832, 0.7065], ["O", 0.1954, 0.0611, 0.7434], ["O", 0.732, 0.2485, 0.8347], ["O", 0.7676, 0.4297, 0.6799], ["O", 0.424, 0.0559, 0.6643], ["Ti", 0.3665, 0.5729, 0.8292], ["B", 0.069, 0.0517, 0.7425], ["B", 0.75, 0.2479, 0.6356], ["O", 0.4584, 0.2832, 0.9046], ["B", 0.6691, 0.2958, 0.8525], ["O", 0.1471, 0.7841, 0.6235], ["O", 0.6078, 0.8738, 0.7969], ["O", 0.444, 0.4581, 0.9631], ["B", 0.5484, 0.9052, 0.6354], ["O", 0.2367, 0.2165, 0.8832], ["O", 0.2885, 0.8728, 0.8039], ["O", 0.5289, 0.6329, 0.7955], ["O", 0.0558, 0.2634, 0.8691], ["O", 0.7387, 0.7908, 0.7724], ["O", 0.8609, 0.5732, 0.7226], ["B", 0.3262, 0.1612, 0.7351], ["B", 0.7049, 0.8772, 0.9392], ["B", 0.7824, 0.5604, 0.7965], ["O", 0.6393, 0.4925, 0.7969], ["O", 0.9997, 0.8053, 0.906], ["O", 0.4477, 0.4562, 0.8269], ["O", 0.5048, 0.3832, 0.6656], ["O", 0.809, 0.6264, 0.6226], ["O", 0.6412, 0.8171, 0.9635], ["B", 0.9761, 0.7746, 0.8786], ["O", 0.8251, 0.1016, 0.8263], ["B", 0.589, 0.1772, 0.9468], ["O", 0.8733, 0.8858, 0.6869], ["B", 0.6355, 0.9695, 0.7211], ["Ti", 0.6997, 0.4928, 0.6438], ["B", 0.8843, 0.0286, 0.8172], ["B", 0.1369, 0.3023, 0.7365], ["B", 0.1332, 0.7748, 0.6782], ["O", 0.305, 0.1677, 0.6244], ["O", 0.0478, 0.1612, 0.737], ["O", 0.7369, 0.2173, 0.6638], ["B", 0.5326, 0.3698, 0.7457], ["B", 0.2918, 0.8411, 0.9237], ["O", 0.2711, 0.3534, 0.7277], ["O", 0.5706, 0.2097, 0.8711], ["O", 0.527, 0.998, 0.6204], ["O", 0.1815, 0.1143, 0.665], ["B", 0.3247, 0.387, 0.9496], ["O", 0.709, 0.4339, 0.8522], ["O", 0.2497, 0.4887, 0.8584], ["O", 0.5802, 0.005, 0.8321], ["O", 0.9324, 0.9692, 0.8365], ["B", 0.6255, 0.7679, 0.7878], ["O", 0.3167, 0.1256, 0.9613]]}, "definitions": "The barrier for holes is the channel's valence edge less the insulator's, and that for electrons is the insulator's conduction edge less the channel's. By our own rule, the glass's valence edge passes over one filled level for every 20 anions, which in oxides usually puts it 0.2 to 0.7 eV under the highest, and with nitrogen can put it further. Its conduction edge passes over up to as many empty levels that are spread over fewer than ten atoms.", "notes_on_the_results": {"known_limit": "Against 12 measured cases on GaN and SiC, ten of this method's conduction edges were within about 0.8 eV, as often high as low. MgO's was about 3 eV too low, and that of an oxide of Al and Ti 1.5 eV too high. So a change in the barrier for electrons between insulators was no better than predicting none. "}, "run_times": ["r²SCAN and HSE06 on the channel's crystal (4 atoms): 11 s on 16 vCPUs (Intel Xeon).", "melt, quench and vibrations of the glass with PET-MAD, 6 runs (130 atoms): 2,050 to 2,421 s each on 4 vCPUs (Intel Xeon).", "r²SCAN relaxation of the glass in the DFT code, 6 runs (130 atoms): 234 to 874 s each on 16 vCPUs (AMD EPYC).", "levels of the glass in the DFT code, once with HSE06 and twice with dielectric-dependent PBE0, 6 runs (130 atoms): 256 to 439 s each on 16 vCPUs (AMD EPYC).", "melt and quench of the insulator on the channel with PET-MAD, 10 runs (307 atoms): 1,335 to 2,073 s each on 16 vCPUs (AMD EPYC, Intel Xeon).", "r²SCAN relaxation of the stack in the DFT code, 10 runs (397 atoms): 421 to 1,012 s each on 16 vCPUs (AMD EPYC, Intel Xeon)."]}